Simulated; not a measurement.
{"formula": "K3Ta2MoO9", "space_group": "C2/m", "property": "band gap", "method": {"name": "HSE06, without phonons or spin–orbit coupling", "program": "dft", "known_error": "In our one test on a magnet of a 4d or 5d metal HSE06's gap was about 2 eV wider than the measured one, and in 44 magnetic insulators of 3d metals it missed by 0.7 eV on average."}, "notes": ["Whether the gap is direct is judged in the zone of the magnetic cell, which is twice as large as the crystal's primitive cell and folds its bands.", "Spin–orbit coupling, which is left out, may change this gap.", "An atomic sphere holds only a third to three quarters of a 4d or 5d ion's spin.", "The remaining notes are on the crystal's structure and ground state.", "The gap in r²SCAN+U may be too narrow, but a U on Mo or W can also open a gap in a crystal that is really a metal.", "r²SCAN+U can choose the wrong magnetic order, or give one to a crystal that really has none.", "A U can give moments to a compound with one d electron that really has none, as it does the metal SrVO₃, and VO₂, whose ions really pair.", "With a U, an order of the d orbitals can distort a crystal far more than it really does."], "caution": "Some of these results are doubtful; see the notes after them.", "structure": {"cell": {"a": 9.732, "b": 5.643, "c": 6.897, "beta": 90.43}, "sites": [["K", "2a", 0, 0, 0], ["K", "4i", 0.3336, 0, 0.3345], ["Ta", "4i", 0.3359, 0, 0.8329], ["Mo", "2c", 0, 0, 0.5], ["O", "2b", 0, 0.5, 0], ["O", "4e", 0.25, 0.25, 0], ["O", "4i", 0.1567, 0, 0.6633], ["O", "8j", 0.0879, 0.2532, 0.3333]], "relaxed_in": "r²SCAN+U (U = 2.7 eV on Mo)", "starting_structure": "a calculated one from the Alexandria database"}, "values": {"band_gap_eV": 0.94, "gap_type": "direct", "least_direct_gap_eV": 0.94, "band_gap_with_spin_orbit_eV": null, "sizes_of_the_largest_moments_within_atomic_spheres_μB": {"Mo": 0.47}}, "ground_state": {"method": "r²SCAN+U", "program": "dft", "energy_above_hull_meV_per_atom": 32, "band_gap_eV": 0.62, "band_gap_with_spin_orbit_eV": 0.59, "magnetic_order": "antiferromagnetic"}, "notes_on_the_results": {"notes": ["HSE06 can hold up moments and open a false gap in a compound of a 4d or 5d metal that is really a metal, as many ruthenates and molybdates are.", "HSE06 with spin–orbit coupling isn't set up here for magnets. The change that the coupling makes in r²SCAN+U would leave a gap of 0.92 eV, but what it does to this partly filled shell there needn't hold in HSE06.", "The remaining notes are on the crystal's structure and ground state.", "The crystal's relaxation began in space group P-3m1 with 15 atoms in the primitive cell, and didn't keep that symmetry."]}, "run_times": {"this_property": ["HSE06 single point with band energies, 2 runs (30 atoms, 24 k-points, bands at 9 k-points, spin-polarised): 2.6 to 4.7 min each on 16 vCPUs (Intel Xeon).", "PBEsol+U single point, 2 runs (30 atoms, 8 k-points, spin-polarised): 38 to 51 s each on 4 vCPUs (Intel Xeon).", "PBEsol+U search for the lowest filling of the orbitals (30 atoms, 8 k-points, spin-polarised, light settings): 2.7 min on 4 vCPUs (Intel Xeon).", "Together these used 2.2 vCPU-hours."]}}